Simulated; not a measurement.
{"formula": "Na3Tm3TeSe8", "space_group": "R-3m", "property": "refractive index and optical absorption", "method": {"name": "r²SCAN+rVV10 by independent particles, moved to HSE06's gap, without excitons, local fields, phonons or spin–orbit coupling", "program": "our DFT code", "known_error": "We have no test with 4f electrons held in the core, and in our tests on 54 other crystals with direct gaps over 1.2 eV, it missed the refractive index measured below the gap by 3% on average."}, "notes": ["If p, d or f levels of Te form a band edge, spin–orbit coupling mixes them, which can shrink the spread between polarisations. The 4f electrons of Tm are held in the core, so every transition from or to them is missing, and the real crystal can absorb light below these onsets.", "The onsets share the error of HSE06's gap. In our tests on six semiconductors with 4f electrons in the core, HSE06's gap was narrower than the measured one, mostly an edge of absorption, by 0.35 eV on average and by up to 0.6.", "Coordinates of k are in the reciprocal axes of the conventional cell.", "The remaining notes are on the crystal's structure and ground state.", "Tm is calculated as trivalent, with its 4f electrons held in the core, so their moment and levels are left out. Its PAW file is pslibrary's, regenerated with an added f projector that was set by agreement with VASP.", "Tm's empty 4f level may really lie below the conduction band, and narrow the gap.", "The gap in r²SCAN+rVV10 is typically 20 to 30% too narrow, by our tests.", "The ground state's values with spin–orbit coupling are our DFT code's without it, plus the changes that VASP finds in r²SCAN, since our DFT code can't add it with our PAW files that hold 4f electrons in the core."], "caution": "Some of these results are doubtful; see the notes after them.", "values": {"refractive_index_at_long_wavelengths": 2.75, "electronic_permittivity": 7.57, "refractive_index_at_589_nm": 3.35, "refractive_index_at_589_nm_by_polarisation": {"across c": 3.58, "along c": 2.83}, "birefringence_at_long_wavelengths": 0.308, "birefringence_at_589_nm": 0.753, "abbe_number": null, "onset_of_direct_absorption_at_1_per_μm_eV": 2.2, "onset_above_band_gap_eV": 0.22, "onset_of_direct_absorption_at_10_per_μm_eV": 2.37, "direct_absorption_at_589_nm_per_μm": 0, "efficiency_of_an_ideal_solar_cell_0.5_μm_thick_by_direct_absorption_percent": 16.3}, "structure": {"cell": {"a": 8.077, "c": 20.594}, "sites": [["Na", "9d", 0.5, 0, 0.5], ["Tm", "9e", 0.5, 0, 0], ["Te", "3a", 0, 0, 0], ["Se", "6c", 0, 0, 0.2568], ["Se", "18h", 0.1662, 0.8338, 0.0766]], "relaxed_in": "r²SCAN+rVV10", "starting_structure": "a calculated one from the Alexandria database"}, "ground_state": {"method": "r²SCAN+rVV10", "program": "our DFT code", "energy_above_hull_meV_per_atom": 14, "magnetic_order_without_4f_moments": "none"}, "notes_on_the_results": {"notes": ["Every transition is moved up by 0.33 eV, which makes the least direct gap 2.20 eV, as in HSE06. The band gap in HSE06 is 1.98 eV, and without phonons nothing is absorbed between the two.", "The transition across r²SCAN+rVV10's least direct gap, at the zone-boundary point k = (0.5, 0, 0.5), is allowed: its Kane energy 2|p|²/m is 2.54 eV, as a mean over polarisations (3.8 across c and 0.03 along c).", "Some polarisation reaches 1 per μm at 2.20 eV, and at 2.57 eV all of them do, a spread of 0.38 eV. By axis, it is first reached at 2.20 eV across c and 2.57 eV along c.", "Up to 9 eV, the mean ε₂, smoothed by 0.1 eV, has peaks of 6.9 at 2.6 eV, 11 at 3.5 eV and 7.8 at 6.9 eV.", "The mean index rises by 0.5131 from 656 to 486 nm, for an Abbe number of 4.6, which doesn't count, since the crystal absorbs at or near those wavelengths.", "Sunlight (AM1.5G) offers 15.1 mA/cm² above the band gap of 1.98 eV, of which a film 500 nm thick on a mirror, with no reflection at its front, absorbs 10.6 by direct transitions. With only the radiative loss of a perfect absorber with that gap, a film's efficiency would be 16.3%.", "Spin–orbit coupling, which is left out, narrows the least direct gap by an estimated 0.07 eV, and may move the onsets by as much."]}, "run_times": {"this_property": ["Our DFT code, HSE06 single point with band energies (15 atoms, 3×3×3 k-mesh, bands at 3 k-points): 68 s on 16 vCPUs (AMD EPYC).", "Our DFT code, r²SCAN+rVV10 single point with independent-particle optics (15 atoms, 50 k-points, 188 bands, k·p interpolation between the k-points): 47 s on 4 vCPUs (AMD EPYC).", "Our DFT code, r²SCAN+rVV10 single point with independent-particle optics (15 atoms, 50 k-points, 1 k-point for the optics, 42 empty bands): 19 s on 4 vCPUs (AMD EPYC).", "Together these used 23 vCPU-minutes."]}}